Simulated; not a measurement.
{"formula": "SrIrTeO6", "space_group": "P312", "property": "infrared spectrum", "method": {"name": "r²SCAN, from the harmonic vibrations at Γ and the Born charges, with those charges from Berry phases, and with the electronic permittivity in HSE06", "program": "dft", "known_error": "In our tests of r²SCAN on 200 measured infrared and Raman lines of 41 crystals, half of the frequencies were within 1.6% and nine in ten within 7%, soft ones worst, but no intensity was compared with a measurement; none of those tests was on a magnet."}, "notes": ["In our tests HSE06's electronic permittivity was 5% below the measured one in MnO, and 7 to 25% below PBEsol+U's in four oxides.", "By symmetry, the optical modes are 3A1, seen in Raman spectra alone; 5A2, seen in infrared spectra alone; and 8E, seen in both Raman and infrared spectra.", "Only a few kinds of bond are examined in naming a mode's motion, so it may also stretch others.", "The magnetic order has less symmetry than the atoms, and the modes are averaged over its domains, so any splitting that it causes is left out.", "The lines are at their harmonic, transverse frequencies. Stability away from Γ wasn't calculated. Intensities are areas, averaged over directions and for a mole of the formula as it's written. A relative one has the largest as 100, and is null where symmetry forbids the line. Brackets give the direction of the field that is absorbed. Only the main shares of the kinetic energy are given.", "The values leave out spin–orbit coupling.", "The remaining notes are on the crystal's structure and ground state.", "The magnetic orders were compared without spin–orbit coupling, which is strong on Ir, and can change which is lowest.", "r²SCAN can choose the wrong magnetic order, or give one to a crystal that really has none."], "caution": "The crystal's structure or ground state is in some doubt; see the notes after the results.", "values": {"infrared_active_lines": 13, "strongest_line_cm-1": 477, "its_intensity_km_per_mol": 3140, "total_intensity_km_per_mol": 5082, "highest_polar_longitudinal_frequency_cm-1": 689, "lines": [{"frequency_cm-1": 125, "symmetry": "E (⊥ c)", "relative_intensity": 5, "raman_active": true, "kinetic_energy": "Sr 82%"}, {"frequency_cm-1": 137, "symmetry": "A2 (∥ c)", "relative_intensity": 4, "raman_active": false, "kinetic_energy": "Sr 61%, Ir 22%"}, {"frequency_cm-1": 176, "symmetry": "A2 (∥ c)", "relative_intensity": 0, "raman_active": false, "kinetic_energy": "Te 51%, Ir 27%"}, {"frequency_cm-1": 225, "symmetry": "E (⊥ c)", "relative_intensity": 2, "raman_active": true, "kinetic_energy": "O 95%"}, {"frequency_cm-1": 254, "symmetry": "A2 (∥ c)", "relative_intensity": 0, "raman_active": false, "kinetic_energy": "O 79%"}, {"frequency_cm-1": 291, "symmetry": "E (⊥ c)", "relative_intensity": 5, "raman_active": true, "kinetic_energy": "O 54%, Ir 34%"}, {"frequency_cm-1": 296, "symmetry": "E (⊥ c)", "relative_intensity": 13, "raman_active": true, "kinetic_energy": "Te 46%, O 45%"}, {"frequency_cm-1": 297, "symmetry": "A1", "relative_intensity": null, "raman_active": true, "kinetic_energy": "O 100%"}, {"frequency_cm-1": 477, "symmetry": "E (⊥ c)", "relative_intensity": 100, "raman_active": true, "kinetic_energy": "O 89%", "motion": "stretches Ir–O"}, {"frequency_cm-1": 529, "symmetry": "A2 (∥ c)", "relative_intensity": 0, "raman_active": false, "kinetic_energy": "O 95%", "motion": "stretches Te–O and Ir–O"}, {"frequency_cm-1": 553, "symmetry": "E (⊥ c)", "relative_intensity": 3, "raman_active": true, "kinetic_energy": "O 98%", "motion": "stretches Te–O"}, {"frequency_cm-1": 565, "symmetry": "E (⊥ c)", "relative_intensity": 4, "raman_active": true, "kinetic_energy": "O 99%"}, {"frequency_cm-1": 567, "symmetry": "A1", "relative_intensity": null, "raman_active": true, "kinetic_energy": "O 100%", "motion": "stretches Te–O and Ir–O"}, {"frequency_cm-1": 612, "symmetry": "A2 (∥ c)", "relative_intensity": 23, "raman_active": false, "kinetic_energy": "O 80%", "motion": "stretches Ir–O and Te–O"}, {"frequency_cm-1": 663, "symmetry": "E (⊥ c)", "relative_intensity": 3, "raman_active": true, "kinetic_energy": "O 96%", "motion": "stretches Te–O"}, {"frequency_cm-1": 676, "symmetry": "A1", "relative_intensity": null, "raman_active": true, "kinetic_energy": "O 100%"}]}, "structure": {"cell": {"a": 5.256, "c": 5.368}, "sites": [["Sr", "1a", 0, 0, 0], ["Ir", "1d", "1/3", "2/3", 0.5], ["Te", "1f", "2/3", "1/3", 0.5], ["O", "6l", 0.3753, 0.0071, 0.7008]], "relaxed_in": "r²SCAN", "starting_structure": "a calculated one, made by putting other elements into a structure from the Materials Project or the Crystallography Open Database and relaxing it with the learned potential PET-OMat"}, "ground_state": {"method": "r²SCAN", "program": "dft", "energy_above_hull_meV_per_atom": 28, "magnetic_order": "antiferromagnetic", "kind_of_order_is_decided_in_this_method": false}, "notes_on_the_results": {"notes": ["The Born charges, as means over directions and each element's atoms, are 2.80 for Sr, 3.06 for Ir, 4.70 for Te and −1.76 for O. A line's dipole needn't follow from the mean Born charges, since their principal values run from 1.76 to 3.71 for Ir, from 2.44 to 5.82 for Te and from −2.72 to −0.85 for O.", "The remaining notes are on the crystal's structure and ground state.", "The magnetic order is undecided, since the lowest states are too close to rank with confidence.", "A distortion to a lower symmetry strains the crystal by up to 1.5% and shifts atoms by up to 0.05 Å, which is averaged out in the structure that is given.", "Without a U, the gap in r²SCAN of a compound with moments on an open d shell can be several times too narrow."]}, "run_times": {"this_property": ["r²SCAN finite-difference Γ-point phonons with their ground state (18 atoms, 147 k-points, spin-polarised): 8.9 min on 16 vCPUs (AMD EPYC).", "r²SCAN single point with Berry-phase polarisation, 28 runs (18 atoms, 196 k-points, spin-polarised): 16 to 49 s each on 16 vCPUs (AMD EPYC), summing to 19 min.", "HSE06 single point (18 atoms, 30 k-points, spin-polarised): 49 s on 16 vCPUs (AMD EPYC).", "HSE06 DFPT permittivity and Born charges with their ground state (18 atoms, 30 k-points, further k-points of its own for the field's response, spin-polarised): 4.1 min on 32 vCPUs (AMD EPYC).", "Together these used 9.8 vCPU-hours."]}}